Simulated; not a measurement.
{"material": "amorphous Ti₀.₉Zr₀.₁O₂ on monolayer MoS₂", "family": "amorphous insulators on monolayer channels", "design": {"channel": "MoS2", "host": "Ti", "guest": "Zr", "share": 0.1, "nitrogen": 0}, "what": "one periodic stack of amorphous Ti₀.₉Zr₀.₁O₂ and monolayer MoS₂, with two interfaces", "formula": "Mo12Ti34Zr4H8O80S24", "method": "A stack is periodic, with one perfect trigonal prismatic sheet of 12 formula units between the two faces of a film of the insulator. The film was melted and quenched alone by the learned potential PET-MAD, with every mass set to 25 u, and four hydrogens on each face, which extra anions balance (two H₂O in an oxide). Restraints kept it within 21 Å, the anions apart, and each hydrogen on an anion near its face. That potential, with D3's dispersion, laid the sheet on the film and set the stack's height. Then r²SCAN+rVV10 relaxed its atoms for up to about eight steps at Γ, and r²SCAN at one other k-point lined up the sheet and the film's middle by the potentials at their atoms. The insulator's edges are medians over 6 cells of the glass alone, which PET-MAD quenched and r²SCAN relaxed. They are from PBE0 with 1/ε∞ of exact exchange, in one snapshot of PET-MAD's zero-point and 300 K vibrations. The sheet is cut from the 2H crystal, as r²SCAN+rVV10 relaxes that. Its edges are the free sheet's in HSE06, each moved as spin–orbit coupling moves r²SCAN's. The code is our DFT code, but for the crystal, the spin–orbit shifts and the glass's ε∞, which are VASP's.", "check_against_measurements": {"summary": "This method failed its check, against 20 barriers for holes by photoemission on MoS₂ and WS₂ of one or more layers. A change of insulator was 1.31 eV off (root mean square), where 0.5 was allowed and predicting no change gives 1.28. The values were 1.0 eV off, and the worst, one each of TiO₂ and ZnO, 2.5 eV. Three changes of channel on silica were 0.95 eV off, against 0.57. Six conduction edges by internal photoemission were from 0.4 eV too low to 1.4 eV too high. These figures are from before hydrogen was tethered to the anions in the melt. The channel's gap, which the barrier for electrons subtracts, is unchecked, as are the density, the permittivity and the bonds.", "properties": {}}, "caveats": ["The barriers rest on the dipoles of the film's faces, which the potential and the assumed amount of hydrogen set, and the standard errors leave that out. The potential feels no long-range field, and nothing keeps a film unpolarised. So a stack's barriers are for the film's middle, between faces whose own can differ by 2 eV. An insulator that is grown on a sheet may meet it quite differently, and its screening of the sheet's gap isn't included.", "A stack has a gap if r²SCAN gives it over 0.3 eV at its one k-point. The others are averaged in, and the mean is unsound if they are the majority.", "By our own rule, a cell is partly crystallised if its cations' strongest Bragg peak is over half a perfect crystal's. Glassy ones have 0.15 to 0.4 of it, and some lie between.", "The hybrid's gaps of these glasses can miss those of real films by about 2 eV either way. Silica's is 9.9 eV against a measured 8.9 (Afanas'ev and Stesmans, 2000).", "The quick quench leaves defects in some films, such as molecules of water, or silicon with under four anions."], "against_photoemission": "This very pair wasn't compared. In the check's TiO₂ on monolayer MoS₂, the barrier for holes is within 0.1 eV of one group's measured value. In the check's TiO₂ on multilayer MoS₂, the barrier for holes is 2.49 eV above one group's measured value. Those two groups' measurements conflict by about 2.5 eV, once the calculated change with thickness is allowed for. This design may miss by another amount.", "this_stack": {"electron_barrier_ev": 0.413, "hole_barrier_ev": 2.334, "r2scan_gap_at_one_k_point_ev": 1.477}, "mean_of_all_stacks": {"electron_barrier_ev": 0.521, "hole_barrier_ev": 2.227, "percent_with_a_gap": 100.0}, "partly_crystallised": false, "strongest_bragg_peak_of_the_cations": 0.219, "closest_pair_across_without_hydrogen": {"atoms": "S–O", "angstrom": 2.95}, "hydrogens_on_no_anion": 0, "oxygens_with_two_or_more_hydrogens": 1, "quench_ps": 14.1, "structure_from_learned_potential": {"lattice_angstrom": [[11.0, 0.0, 0.0], [-5.5, 9.526, 0.0], [0.0, 0.0, 23.146]], "sites_fractional": [["Mo", 0.1561, 0.675, 0.0678], ["S", 0.8234, 0.3424, 0.0009], ["S", 0.8238, 0.343, 0.1355], ["Mo", 0.324, 0.0093, 0.0678], ["S", 0.9899, 0.6759, 0.0008], ["S", 0.9902, 0.6756, 0.1353], ["Mo", 0.1564, 0.1761, 0.0681], ["S", 0.8227, 0.8417, 0.0025], ["S", 0.8214, 0.8411, 0.1349], ["Mo", 0.3227, 0.5093, 0.0676], ["S", 0.9889, 0.1752, 0.0011], ["S", 0.9899, 0.1767, 0.1355], ["Mo", 0.4889, 0.8422, 0.0681], ["S", 0.1559, 0.5086, 0.0008], ["S", 0.1567, 0.5093, 0.1349], ["Mo", 0.4896, 0.3426, 0.068], ["S", 0.1568, 0.0092, 0.0012], ["S", 0.1583, 0.0099, 0.1347], ["Mo", 0.6549, 0.6742, 0.0681], ["S", 0.3227, 0.3424, 0.0007], ["S", 0.3231, 0.3439, 0.135], ["Mo", 0.8223, 0.0096, 0.0687], ["S", 0.4899, 0.6761, 0.0006], ["S", 0.4888, 0.6755, 0.1352], ["Mo", 0.6565, 0.1771, 0.0684], ["S", 0.3226, 0.8418, 0.0006], ["S", 0.3225, 0.8421, 0.1351], ["Mo", 0.8233, 0.5087, 0.0681], ["S", 0.4904, 0.1764, 0.0008], ["S", 0.4896, 0.1763, 0.1353], ["Mo", 0.9902, 0.8419, 0.0683], ["S", 0.6565, 0.5089, 0.0008], ["S", 0.6563, 0.5089, 0.1354], ["Mo", 0.9896, 0.3424, 0.0681], ["S", 0.6554, 0.0107, 0.0022], ["S", 0.6547, 0.01, 0.1351], ["O", 0.4702, 0.1226, 0.3466], ["O", 0.8384, 0.6274, 0.7527], ["O", 0.8292, 0.1185, 0.6866], ["O", 0.104, 0.9254, 0.4218], ["O", 0.6186, 0.3511, 0.274], ["Ti", 0.3162, 0.3703, 0.8062], ["Ti", 0.2171, 0.6654, 0.6598], ["O", 0.4878, 0.8277, 0.8366], ["Ti", 0.1838, 0.9681, 0.4985], ["Ti", 0.1069, 0.5092, 0.7879], ["Zr", 0.0188, 0.7225, 0.3561], ["O", 0.2533, 0.1361, 0.366], ["Zr", 0.9965, 0.5891, 0.5237], ["O", 0.6705, 0.0637, 0.7978], ["Ti", 0.6059, 0.1038, 0.3971], ["O", 0.978, 0.2047, 0.4346], ["O", 0.3796, 0.6025, 0.4252], ["Ti", 0.4027, 0.5316, 0.6093], ["O", 0.9911, 0.977, 0.2438], ["O", 0.065, 0.901, 0.7712], ["O", 0.3451, 0.1253, 0.6823], ["O", 0.5428, 0.6266, 0.5549], ["O", 0.7714, 0.5169, 0.8625], ["O", 0.3047, 0.8688, 0.618], ["Zr", 0.8896, 0.0054, 0.6185], ["O", 0.2172, 0.7772, 0.3893], ["Ti", 0.9311, 0.7618, 0.6923], ["O", 0.2452, 0.4119, 0.5402], ["O", 0.2676, 0.0813, 0.5684], ["Ti", 0.7806, 0.3904, 0.3115], ["O", 0.4689, 0.924, 0.3983], ["Ti", 0.4244, 0.4582, 0.4246], ["O", 0.884, 0.0289, 0.7901], ["Ti", 0.1845, 0.8199, 0.7717], ["O", 0.0859, 0.5377, 0.7134], ["O", 0.2655, 0.5063, 0.808], ["O", 0.8479, 0.2736, 0.2939], ["O", 0.4638, 0.4124, 0.3557], ["O", 0.2241, 0.4798, 0.6447], ["Ti", 0.6846, 0.8834, 0.8212], ["O", 0.1658, 0.6043, 0.4724], ["O", 0.6463, 0.5951, 0.4345], ["O", 0.6748, 0.1167, 0.4706], ["Ti", 0.7374, 0.7806, 0.3902], ["O", 0.3893, 0.3465, 0.6097], ["O", 0.0595, 0.2046, 0.607], ["Ti", 0.8401, 0.1743, 0.7635], ["O", 0.8989, 0.9644, 0.4114], ["O", 0.5266, 0.5707, 0.6695], ["O", 0.4223, 0.8217, 0.509], ["O", 0.602, 0.4202, 0.7432], ["O", 0.0427, 0.9507, 0.6465], ["Ti", 0.2972, 0.9762, 0.3848], ["O", 0.1837, 0.195, 0.8306], ["O", 0.7996, 0.8265, 0.681], ["O", 0.4889, 0.4478, 0.8389], ["O", 0.7433, 0.9722, 0.2556], ["O", 0.9905, 0.9319, 0.8863], ["O", 0.0946, 0.5824, 0.5961], ["O", 0.8528, 0.7447, 0.3492], ["O", 0.8413, 0.0913, 0.5349], ["Ti", 0.9434, 0.2368, 0.3515], ["O", 0.3494, 0.9695, 0.7953], ["Ti", 0.148, 0.0695, 0.2912], ["O", 0.1564, 0.9089, 0.3106], ["O", 0.8732, 0.3069, 0.609], ["O", 0.6204, 0.1237, 0.5822], ["O", 0.9278, 0.5938, 0.4295], ["Ti", 0.0373, 0.0197, 0.8179], ["Ti", 0.48, 0.9344, 0.7615], ["O", 0.7492, 0.9456, 0.8946], ["Ti", 0.6979, 0.1892, 0.6599], ["O", 0.8491, 0.8578, 0.5578], ["O", 0.3342, 0.3378, 0.7319], ["O", 0.6853, 0.8393, 0.4659], ["Ti", 0.7669, 0.4618, 0.7027], ["O", 0.63, 0.3262, 0.6517], ["O", 0.048, 0.419, 0.379], ["Ti", 0.3446, 0.7447, 0.441], ["O", 0.8614, 0.6083, 0.6475], ["Ti", 0.0793, 0.373, 0.5931], ["O", 0.6643, 0.9066, 0.6162], ["Ti", 0.7124, 0.7153, 0.5199], ["Ti", 0.4503, 0.2676, 0.3124], ["Ti", 0.7466, 0.4891, 0.449], ["O", 0.1408, 0.1214, 0.492], ["Ti", 0.6692, 0.549, 0.8103], ["Ti", 0.4523, 0.3172, 0.6834], ["Ti", 0.1234, 0.4176, 0.4492], ["O", 0.4159, 0.7173, 0.6335], ["O", 0.2294, 0.3338, 0.4227], ["O", 0.1222, 0.791, 0.6895], ["Zr", 0.4878, 0.9065, 0.5853], ["O", 0.6271, 0.7924, 0.3391], ["O", 0.311, 0.1939, 0.2569], ["O", 0.8057, 0.6135, 0.5175], ["O", 0.7913, 0.3129, 0.7257], ["O", 0.5464, 0.0381, 0.6916], ["O", 0.3187, 0.7744, 0.7325], ["O", 0.5875, 0.831, 0.7404], ["O", 0.1005, 0.7967, 0.5289], ["O", 0.7715, 0.3836, 0.5055], ["O", 0.7079, 0.3437, 0.3878], ["O", 0.928, 0.562, 0.3017], ["O", 0.9732, 0.3274, 0.8036], ["O", 0.6957, 0.7275, 0.8202], ["Ti", 0.0944, 0.1118, 0.4134], ["Ti", 0.7991, 0.0356, 0.4596], ["Ti", 0.2236, 0.981, 0.6386], ["O", 0.1078, 0.666, 0.8192], ["O", 0.7551, 0.0883, 0.3745], ["Ti", 0.7858, 0.2366, 0.5381], ["O", 0.9969, 0.3773, 0.5148], ["O", 0.0517, 0.1615, 0.3292], ["O", 0.4345, 0.3502, 0.4867], ["O", 0.3493, 0.0268, 0.4608], ["Ti", 0.61, 0.7671, 0.6744], ["Ti", 0.2934, 0.2691, 0.5387], ["H", 0.9582, 0.8811, 0.2329], ["H", 0.6623, 0.8607, 0.306], ["H", 0.7573, 0.0656, 0.2601], ["H", 0.8372, 0.9834, 0.2511], ["H", 0.9043, 0.9187, 0.9039], ["H", 0.4219, 0.7277, 0.8344], ["H", 0.7619, 0.0354, 0.9059], ["H", 0.8722, 0.5685, 0.8571]]}, "structure_after_r2scan": {"lattice_angstrom": [[11.0, 0.0, 0.0], [-5.5, 9.526, 0.0], [0.0, 0.0, 23.146]], "sites_fractional": [["Mo", 0.1543, 0.702, 0.0698], ["S", 0.8218, 0.37, 0.0024], ["S", 0.8211, 0.3695, 0.1377], ["Mo", 0.3225, 0.0358, 0.0692], ["S", 0.9877, 0.7022, 0.0022], ["S", 0.9881, 0.7023, 0.1377], ["Mo", 0.1545, 0.2021, 0.0698], ["S", 0.8213, 0.8677, 0.004], ["S", 0.8199, 0.8669, 0.1366], ["Mo", 0.3208, 0.5355, 0.0696], ["S", 0.987, 0.2014, 0.0024], ["S", 0.9879, 0.2018, 0.1378], ["Mo", 0.4872, 0.8681, 0.0698], ["S", 0.1536, 0.5349, 0.0023], ["S", 0.1545, 0.5354, 0.1374], ["Mo", 0.4874, 0.3686, 0.0697], ["S", 0.1554, 0.0359, 0.0022], ["S", 0.1572, 0.0361, 0.1363], ["Mo", 0.653, 0.7007, 0.0699], ["S", 0.3206, 0.3687, 0.0021], ["S", 0.321, 0.3692, 0.1371], ["Mo", 0.821, 0.0356, 0.0704], ["S", 0.4875, 0.7019, 0.002], ["S", 0.487, 0.7017, 0.1375], ["Mo", 0.6545, 0.2038, 0.0698], ["S", 0.321, 0.8679, 0.002], ["S", 0.3211, 0.869, 0.1372], ["Mo", 0.8211, 0.536, 0.07], ["S", 0.4884, 0.2032, 0.0017], ["S", 0.4877, 0.2023, 0.1371], ["Mo", 0.9889, 0.8688, 0.0699], ["S", 0.6542, 0.5352, 0.0022], ["S", 0.6536, 0.5347, 0.1375], ["Mo", 0.9875, 0.3685, 0.0701], ["S", 0.6541, 0.0366, 0.0034], ["S", 0.6534, 0.0365, 0.137], ["O", 0.4745, 0.118, 0.3463], ["O", 0.8377, 0.6186, 0.7534], ["O", 0.8313, 0.1116, 0.6864], ["O", 0.107, 0.9201, 0.4213], ["O", 0.6225, 0.3455, 0.2726], ["Ti", 0.3124, 0.3615, 0.8055], ["Ti", 0.2166, 0.6574, 0.6592], ["O", 0.4829, 0.8214, 0.8337], ["Ti", 0.1869, 0.9622, 0.4979], ["Ti", 0.1071, 0.5025, 0.7876], ["Zr", 0.0252, 0.7158, 0.3553], ["O", 0.2563, 0.1289, 0.3655], ["Zr", 0.9991, 0.5826, 0.5225], ["O", 0.6672, 0.0575, 0.7952], ["Ti", 0.6113, 0.0979, 0.3951], ["O", 0.9799, 0.1967, 0.4337], ["O", 0.3879, 0.5984, 0.4251], ["Ti", 0.403, 0.5255, 0.6088], ["O", 0.9884, 0.9645, 0.2477], ["O", 0.0592, 0.8894, 0.7708], ["O", 0.3462, 0.1185, 0.6815], ["O", 0.5436, 0.6189, 0.5541], ["O", 0.7673, 0.5066, 0.8634], ["O", 0.3035, 0.8608, 0.6172], ["Zr", 0.8907, 0.9979, 0.6187], ["O", 0.2223, 0.7717, 0.3906], ["Ti", 0.9317, 0.7562, 0.6941], ["O", 0.2446, 0.4044, 0.5393], ["O", 0.2688, 0.0753, 0.5679], ["Ti", 0.7852, 0.3847, 0.3094], ["O", 0.4734, 0.9189, 0.398], ["Ti", 0.4271, 0.4512, 0.4243], ["O", 0.8793, 0.019, 0.7905], ["Ti", 0.1848, 0.813, 0.7707], ["O", 0.085, 0.5316, 0.7131], ["O", 0.2681, 0.5024, 0.8054], ["O", 0.8499, 0.2654, 0.2937], ["O", 0.4668, 0.4047, 0.3554], ["O", 0.2236, 0.4717, 0.6444], ["Ti", 0.681, 0.8747, 0.82], ["O", 0.172, 0.5963, 0.4727], ["O", 0.6486, 0.5863, 0.4345], ["O", 0.6804, 0.1136, 0.4687], ["Ti", 0.7407, 0.7717, 0.39], ["O", 0.3879, 0.3397, 0.6096], ["O", 0.0606, 0.1967, 0.6061], ["Ti", 0.8402, 0.1663, 0.763], ["O", 0.9013, 0.9559, 0.4108], ["O", 0.5273, 0.5626, 0.6685], ["O", 0.4276, 0.8192, 0.5092], ["O", 0.6006, 0.413, 0.7427], ["O", 0.043, 0.944, 0.6464], ["Ti", 0.3028, 0.9711, 0.3842], ["O", 0.1776, 0.1856, 0.8292], ["O", 0.8009, 0.8208, 0.6824], ["O", 0.4845, 0.436, 0.8374], ["O", 0.7399, 0.9588, 0.2544], ["O", 0.9791, 0.922, 0.8859], ["O", 0.0952, 0.5765, 0.5956], ["O", 0.856, 0.733, 0.3507], ["O", 0.8418, 0.084, 0.5338], ["Ti", 0.9482, 0.2315, 0.351], ["O", 0.3491, 0.966, 0.7922], ["Ti", 0.1518, 0.0618, 0.2911], ["O", 0.1642, 0.903, 0.3112], ["O", 0.8738, 0.2997, 0.6083], ["O", 0.6234, 0.118, 0.5807], ["O", 0.9359, 0.5867, 0.4291], ["Ti", 0.0324, 0.0091, 0.8179], ["Ti", 0.4803, 0.9305, 0.7596], ["O", 0.7314, 0.9328, 0.894], ["Ti", 0.7, 0.1855, 0.6588], ["O", 0.8496, 0.85, 0.5578], ["O", 0.3328, 0.3309, 0.7311], ["O", 0.6889, 0.8312, 0.4655], ["Ti", 0.7667, 0.4561, 0.7028], ["O", 0.6296, 0.3179, 0.6515], ["O", 0.0534, 0.4128, 0.3789], ["Ti", 0.3496, 0.7388, 0.4415], ["O", 0.8599, 0.6024, 0.6484], ["Ti", 0.0796, 0.3646, 0.5925], ["O", 0.6655, 0.8972, 0.6155], ["Ti", 0.7145, 0.7072, 0.5195], ["Ti", 0.4554, 0.2629, 0.3108], ["Ti", 0.7526, 0.4843, 0.4471], ["O", 0.1417, 0.1139, 0.4916], ["Ti", 0.6666, 0.5399, 0.8108], ["Ti", 0.4521, 0.3115, 0.683], ["Ti", 0.1267, 0.4099, 0.4497], ["O", 0.4156, 0.7094, 0.6328], ["O", 0.2327, 0.3267, 0.4228], ["O", 0.1213, 0.7839, 0.6892], ["Zr", 0.49, 0.9019, 0.5868], ["O", 0.6305, 0.7853, 0.3393], ["O", 0.3144, 0.1864, 0.2566], ["O", 0.8113, 0.6087, 0.516], ["O", 0.7926, 0.3066, 0.7245], ["O", 0.5467, 0.0267, 0.6871], ["O", 0.3187, 0.7676, 0.7314], ["O", 0.5859, 0.824, 0.7392], ["O", 0.1034, 0.7902, 0.5278], ["O", 0.7747, 0.3784, 0.5039], ["O", 0.7143, 0.3403, 0.3859], ["O", 0.9345, 0.5558, 0.301], ["O", 0.9753, 0.32, 0.8024], ["O", 0.6917, 0.7175, 0.8178], ["Ti", 0.0972, 0.1035, 0.4127], ["Ti", 0.8015, 0.0277, 0.4583], ["Ti", 0.2238, 0.9733, 0.6383], ["O", 0.1113, 0.6608, 0.8188], ["O", 0.759, 0.079, 0.3735], ["Ti", 0.7873, 0.2294, 0.5363], ["O", 0.9975, 0.3697, 0.5141], ["O", 0.0571, 0.156, 0.3296], ["O", 0.4358, 0.3428, 0.487], ["O", 0.3529, 0.023, 0.4604], ["Ti", 0.6113, 0.7594, 0.6741], ["Ti", 0.2942, 0.2615, 0.5383], ["H", 0.9659, 0.8783, 0.228], ["H", 0.6642, 0.8506, 0.3048], ["H", 0.7546, 0.0526, 0.2589], ["H", 0.8337, 0.9689, 0.2506], ["H", 0.898, 0.9173, 0.9054], ["H", 0.4188, 0.7211, 0.8293], ["H", 0.6956, 0.9825, 0.9164], ["H", 0.8685, 0.5665, 0.8638]]}, "definitions": "The barrier for holes is the channel's valence edge less the insulator's, and that for electrons is the insulator's conduction edge less the channel's. By our own rule, the glass's valence edge passes over one filled level for every 20 anions, which in oxides usually puts it 0.2 to 0.7 eV under the highest, and with nitrogen can put it further. Its conduction edge passes over up to as many empty levels that are spread over fewer than ten atoms.", "run_times": ["r²SCAN and HSE06 on the channel in our DFT code, 2 runs (3 to 12 atoms): 8 to 30 s each on 16 vCPUs (AMD EPYC, Intel Xeon).", "melt, quench and vibrations of the glass with PET-MAD, 6 runs (102 atoms): 1,871 to 3,181 s each on 4 vCPUs (AMD EPYC).", "r²SCAN relaxation of the glass in our DFT code, 6 runs (102 atoms): 281 to 571 s each on 16 vCPUs (AMD EPYC, Intel Xeon).", "levels of the glass in our DFT code, once with HSE06 and twice with dielectric-dependent PBE0, 6 runs (102 atoms): 290 to 470 s each on 16 vCPUs (AMD EPYC, Intel Xeon).", "melt and quench of the film with PET-MAD, 16 runs (126 atoms): 878 to 4,429 s each on 4 vCPUs (AMD EPYC, Intel Xeon).", "relaxation of the sheet on the film with PET-MAD and D3, 16 runs (162 atoms): 410 to 1,611 s each on 4 vCPUs (AMD EPYC, Intel Xeon).", "r²SCAN+rVV10 relaxation of the stack in our DFT code, 15 runs (162 atoms): 62 to 128 s each on 16 vCPUs (AMD EPYC, Intel Xeon).", "r²SCAN+rVV10 relaxation of the stack in our DFT code, with no result as it stopped with an error, 2 runs: 146 to 153 s each on 16 vCPUs (AMD EPYC)."]}